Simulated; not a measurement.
{"material": "amorphous SiO₂/largely crystalline HfO₂ with an oxide layer of 50% Be and 50% Ti", "family": "dipole layers between amorphous silica and largely crystalline hafnia", "design": {"dopant": "Ti", "codopant": "Be", "share": 50}, "added_cations_1e14_per_cm2": {"Be": 3.63, "Ti": 3.63}, "method": "Learned potentials made this structure. NEP89 quenched the two films, and PET-MAD relaxed them, and then, with every mass set to 25 u, melted the middle of the stack at 5000 K, held it at 3200 K for 4.5 ps, cooled it to 1400 K in 9 ps and then to 100 K, and relaxed it. r²SCAN at 500 eV (PAW, Γ point, dipole correction) then relaxed it for up to 12 steps, towards 0.12 eV/Å. Atoms tagged 0 stayed where the potentials put them, and those tagged 2 moved as one body. The undoped stacks' and crystalline oxides' values were calculated beforehand in the DFT code, with the same PAW files. A threshold shift is the vacuum step of a blank, which is the same stack with a layer of HfO₂, less this stack's.", "check_against_measurements": "This method missed its check: for six elements, differences between mean shifts were 0.32 V off, where 0.25 was allowed and predicting no change gives 0.44. That supports a large change's direction, and not its size. The other quantities are unchecked. No measured shift was compared for Be. Measured with Ti alone, in other stacks: about +0.25 V for 1 nm of its oxide (Maeng et al., Applied Physics Letters 96, 082905, 2010).", "limits": "There is no silicon channel, gate metal or fixed charge, and the layer was put at the interface by hand. The potentials have no explicit long-range electrostatics. PET-MAD's energies favour large dipoles more than r²SCAN's do, so it probably exaggerates differences between layers. The slab's free faces can set its gap. The melt's height is fixed by an assumed volume for each oxide, which the added thickness mostly repeats.", "note": "This is one small glass. Its step scatters from glass to glass by 0.6 to 1.2 V, depending on the layer, so only the mean of many is a prediction. A state's shares are as the DFT code divides it among the atoms, and another division would give other shares.", "zero_of_the_shifts": "The blank only adds HfO₂ to HfO₂, which should shift nothing, yet its vacuum step lies 0.26 ± 0.05 V from that of the stack with no layer, for an unknown cause. So the zero of these shifts is unsure by about that much, and those from the blank were mostly more negative than the measured ones.", "threshold_shift_of_all_cells_V": {"mean": 0.081, "standard_error": 0.068, "cells": 128, "mean_from_the_stack_with_no_layer": 0.345}, "r2SCAN": {"vacuum_step_hafnia_less_silica_eV": -2.403, "slab_gap_eV": 3.466, "highest_filled_state_shares": {"Si": 0.0, "O": 0.95, "Hf": 0.04, "Be": 0.01, "Ti": 0.0}, "lowest_empty_state_shares": {"Si": 0.0, "O": 0.22, "Hf": 0.08, "Be": 0.0, "Ti": 0.69}, "threshold_shift_V": 1.782, "largest_force_left_eV_per_angstrom": 0.092, "dopants": {"Be": {"effective_coordination_number": 3.38, "oxygen_bond_angstrom": 1.599, "share_of_its_oxygens_on_Si": 0.58, "share_of_its_oxygens_on_Hf": 0.58}, "Ti": {"effective_coordination_number": 4.3, "oxygen_bond_angstrom": 1.854, "share_of_its_oxygens_on_Si": 0.65, "share_of_its_oxygens_on_Hf": 0.29}}, "Si_O_Si_bridges": 38, "oxygens_on_one_Si": 20, "O_O_bonds": 0}, "structure_from_the_learned_potentials": {"cell_angstrom": [10.5, 10.5, 29.0], "elements": "Si O O Si Si O O O O Si O O O Si O Si O Si O O O O Si O Si Si Si Si O O Si O O O Si Si Si Si O O O O Si O O O Si O O O O O O O O Si O O O O O O O O O Si O Si O Si O Si O O O Hf O O Hf O Hf Hf Hf O O Hf Hf O Hf O O O Hf O Hf O O O O O Hf Hf O O Hf O Hf O O O O O O Hf Hf O O Hf O O O O O Hf O Hf O O O Hf O Hf O O O Hf Hf O O Hf O O O O Be O O Ti Ti O O O O Be Be Ti O Ti O O O O Be O", "tags": "01111010111010101101110001110011001101001000010100111111110111100010000121221121212121122221121111212221221111211112212212112222221221121211212111111111111111111111", "positions_angstrom": [[6.169, 8.598, 8.82], [9.515, 1.769, 15.039], [9.801, 3.135, 10.209], [8.998, 3.541, 11.557], [7.695, 7.583, 14.128], [3.147, 6.063, 7.061], [4.754, 3.786, 11.387], [7.966, 6.501, 6.317], [5.667, 8.269, 10.364], [5.494, 9.669, 16.327], [8.752, 4.264, 15.323], [3.481, 0.656, 8.48], [5.232, 4.988, 16.14], [1.668, 5.991, 7.751], [6.525, 10.101, 12.241], [1.436, 3.488, 6.452], [4.318, 8.73, 12.586], [10.121, 0.618, 14.025], [7.749, 8.847, 9.011], [10.361, 9.739, 14.861], [5.011, 1.301, 10.473], [2.252, 7.881, 11.424], [9.06, 3.06, 6.797], [9.16, 4.525, 7.442], [2.323, 1.757, 8.668], [9.162, 6.448, 11.886], [4.563, 4.64, 12.778], [1.094, 7.361, 10.453], [2.502, 4.258, 5.439], [5.231, 5.897, 5.661], [9.002, 8.045, 9.593], [9.013, 6.912, 13.417], [0.892, 1.212, 9.19], [1.892, 6.64, 9.231], [5.812, 8.63, 11.966], [9.869, 3.296, 14.592], [6.396, 6.218, 6.805], [3.294, 7.485, 12.597], [6.425, 4.864, 7.742], [9.197, 1.808, 7.831], [5.348, 8.088, 16.137], [5.918, 7.503, 7.66], [6.14, 3.351, 7.165], [2.119, 2.193, 7.116], [5.834, 2.175, 8.234], [2.956, 2.83, 9.714], [3.899, 4.96, 6.088], [4.203, 6.157, 12.345], [10.445, 3.09, 5.857], [4.702, 3.563, 6.416], [2.489, 7.28, 13.972], [0.919, 3.606, 14.981], [0.201, 6.337, 11.368], [8.436, 5.047, 11.517], [6.552, 7.544, 12.96], [3.954, 2.454, 10.951], [6.024, 4.302, 13.496], [8.996, 0.71, 10.217], [7.493, 2.953, 6.282], [3.309, 4.077, 13.618], [8.435, 7.603, 11.034], [0.063, 8.506, 9.868], [0.975, 1.228, 13.446], [9.209, 6.753, 8.649], [0.376, 6.528, 6.83], [5.028, 0.92, 8.899], [9.162, 8.92, 19.997], [9.854, 1.72, 9.313], [5.696, 10.062, 8.399], [9.309, 6.097, 7.2], [1.32, 4.409, 7.811], [1.89, 6.897, 15.405], [7.335, 10.143, 21.744], [0.109, 4.833, 17.279], [2.081, 2.408, 23.509], [5.586, 3.779, 22.034], [5.303, 1.294, 19.257], [9.516, 6.296, 19.179], [3.837, 6.362, 23.137], [7.44, 5.219, 17.698], [2.085, 3.778, 22.036], [5.683, 6.587, 17.392], [9.084, 9.029, 22.037], [3.997, 5.209, 18.287], [5.588, 5.217, 23.56], [7.552, 5.806, 19.643], [0.293, 4.528, 19.198], [7.334, 7.617, 21.552], [0.337, 6.364, 23.137], [0.332, 7.616, 21.552], [9.085, 7.659, 23.51], [5.648, 9.286, 19.981], [3.901, 9.977, 19.159], [5.587, 10.467, 23.559], [7.025, 2.34, 19.148], [5.569, 10.448, 14.931], [8.795, 3.95, 19.911], [8.488, 0.878, 19.336], [2.082, 7.657, 23.512], [5.713, 3.724, 19.92], [2.084, 9.028, 22.038], [7.337, 6.364, 23.136], [3.83, 7.616, 21.553], [6.725, 10.062, 17.323], [0.335, 1.115, 23.134], [0.335, 10.142, 21.746], [0.016, 1.006, 19.554], [7.378, 7.595, 18.313], [4.148, 10.326, 17.115], [7.807, 9.144, 14.576], [0.331, 2.366, 21.55], [3.435, 3.078, 17.25], [2.73, 1.154, 18.97], [9.179, 6.246, 16.758], [7.402, 9.446, 19.054], [9.085, 10.467, 23.56], [3.828, 2.366, 21.551], [6.78, 3.762, 15.64], [0.337, 4.893, 21.747], [2.086, 10.466, 23.561], [7.587, 6.707, 15.512], [5.582, 2.409, 23.505], [1.39, 0.672, 16.446], [3.562, 6.634, 19.624], [2.088, 5.216, 23.561], [3.836, 1.115, 23.135], [9.082, 2.409, 23.506], [3.835, 4.892, 21.746], [5.583, 7.658, 23.508], [9.085, 3.78, 22.034], [1.559, 6.322, 19.33], [7.336, 1.115, 23.133], [3.834, 10.142, 21.747], [0.436, 9.964, 18.402], [8.904, 0.444, 12.946], [5.584, 9.03, 22.036], [3.837, 2.938, 19.242], [7.331, 2.368, 21.549], [5.662, 6.356, 19.67], [0.322, 7.982, 19.251], [9.086, 5.217, 23.56], [2.221, 8.91, 19.953], [7.336, 4.894, 21.744], [10.034, 7.998, 17.302], [1.047, 4.842, 15.963], [0.355, 6.314, 15.371], [3.395, 1.67, 14.993], [7.046, 0.174, 13.905], [2.38, 2.445, 13.738], [7.713, 2.52, 11.777], [2.533, 5.541, 16.092], [6.831, 2.632, 17.235], [6.884, 2.144, 14.259], [8.386, 0.963, 11.552], [3.735, 4.671, 16.785], [2.993, 1.321, 16.694], [3.136, 1.871, 12.193], [0.628, 9.477, 16.474], [1.971, 8.271, 16.287], [9.833, 3.465, 12.959], [2.144, 3.813, 19.971], [0.208, 2.574, 18.606], [6.757, 2.988, 12.968], [4.086, 7.983, 18.364]]}, "structure_after_r2SCAN": {"cell_angstrom": [10.5, 10.5, 29.0], "elements": "Si O O Si Si O O O O Si O O O Si O Si O Si O O O O Si O Si Si Si Si O O Si O O O Si Si Si Si O O O O Si O O O Si O O O O O O O O Si O O O O O O O O O Si O Si O Si O Si O O O Hf O O Hf O Hf Hf Hf O O Hf Hf O Hf O O O Hf O Hf O O O O O Hf Hf O O Hf O Hf O O O O O O Hf Hf O O Hf O O O O O Hf O Hf O O O Hf O Hf O O O Hf Hf O O Hf O O O O Be O O Ti Ti O O O O Be Be Ti O Ti O O O O Be O", "tags": "01111010111010101101110001110011001101001000010100111111110111100010000121221121212121122221121111212221221111211112212212112222221221121211212111111111111111111111", "positions_angstrom": [[6.169, 8.598, 8.82], [9.484, 1.661, 14.993], [9.786, 3.14, 10.178], [8.974, 3.518, 11.523], [7.663, 7.484, 14.093], [3.147, 6.063, 7.061], [4.79, 3.687, 11.415], [7.966, 6.501, 6.317], [5.65, 8.21, 10.341], [5.478, 9.496, 16.233], [8.757, 4.152, 15.268], [3.481, 0.656, 8.48], [5.196, 4.817, 16.062], [1.668, 5.991, 7.751], [6.492, 9.997, 12.217], [1.436, 3.488, 6.452], [4.312, 8.625, 12.594], [10.089, 0.503, 13.983], [7.749, 8.847, 9.011], [10.307, 9.615, 14.812], [5.006, 1.264, 10.478], [2.23, 7.847, 11.434], [9.06, 3.06, 6.797], [9.16, 4.525, 7.442], [2.323, 1.757, 8.668], [9.154, 6.42, 11.865], [4.567, 4.568, 12.778], [1.079, 7.344, 10.446], [2.502, 4.258, 5.439], [5.231, 5.897, 5.661], [8.999, 8.043, 9.59], [9.014, 6.868, 13.402], [0.892, 1.212, 9.19], [1.892, 6.64, 9.231], [5.793, 8.527, 11.945], [9.858, 3.178, 14.527], [6.396, 6.218, 6.805], [3.279, 7.392, 12.568], [6.425, 4.864, 7.742], [9.197, 1.808, 7.831], [5.327, 7.92, 16.009], [5.918, 7.503, 7.66], [6.14, 3.351, 7.165], [2.119, 2.193, 7.116], [5.834, 2.175, 8.234], [2.979, 2.846, 9.685], [3.899, 4.96, 6.088], [4.172, 6.06, 12.286], [10.445, 3.09, 5.857], [4.702, 3.563, 6.416], [2.487, 7.139, 13.941], [0.916, 3.462, 14.914], [0.187, 6.298, 11.337], [8.415, 5.022, 11.517], [6.535, 7.421, 12.914], [3.94, 2.412, 10.928], [6.038, 4.258, 13.48], [9.013, 0.692, 10.208], [7.493, 2.953, 6.282], [3.326, 3.972, 13.618], [8.432, 7.586, 11.028], [0.056, 8.502, 9.877], [0.945, 1.106, 13.409], [9.209, 6.753, 8.649], [0.376, 6.528, 6.83], [5.028, 0.92, 8.899], [9.178, 8.69, 19.906], [9.854, 1.72, 9.313], [5.696, 10.062, 8.399], [9.309, 6.097, 7.2], [1.32, 4.409, 7.811], [1.878, 6.728, 15.354], [7.357, 9.894, 21.643], [0.092, 4.628, 17.198], [2.103, 2.158, 23.409], [5.607, 3.53, 21.934], [5.297, 1.083, 19.156], [9.492, 6.068, 19.094], [3.859, 6.113, 23.036], [7.412, 4.988, 17.57], [2.107, 3.528, 21.936], [5.656, 6.428, 17.293], [9.106, 8.78, 21.936], [3.998, 5.014, 18.205], [5.609, 4.968, 23.46], [7.518, 5.529, 19.53], [0.298, 4.305, 19.098], [7.355, 7.368, 21.452], [0.359, 6.115, 23.036], [0.354, 7.367, 21.452], [9.106, 7.409, 23.409], [5.666, 9.069, 19.883], [3.919, 9.771, 19.058], [5.608, 10.218, 23.459], [7.034, 2.093, 19.014], [5.535, 10.345, 14.882], [8.806, 3.696, 19.809], [8.496, 0.64, 19.214], [2.104, 7.408, 23.411], [5.764, 3.511, 19.811], [2.106, 8.779, 21.938], [7.358, 6.114, 23.035], [3.851, 7.367, 21.453], [6.698, 9.847, 17.262], [0.357, 0.865, 23.034], [0.357, 9.892, 21.646], [0.027, 0.79, 19.466], [7.378, 7.352, 18.213], [4.131, 10.134, 17.026], [7.754, 9.042, 14.544], [0.353, 2.116, 21.45], [3.429, 2.878, 17.166], [2.738, 0.939, 18.923], [9.143, 6.044, 16.673], [7.42, 9.193, 18.956], [9.107, 10.218, 23.46], [3.85, 2.116, 21.45], [6.774, 3.638, 15.586], [0.358, 4.644, 21.646], [2.107, 10.217, 23.46], [7.551, 6.568, 15.453], [5.604, 2.159, 23.405], [1.383, 0.489, 16.385], [3.555, 6.437, 19.522], [2.11, 4.966, 23.461], [3.857, 0.865, 23.034], [9.104, 2.159, 23.405], [3.857, 4.643, 21.646], [5.604, 7.409, 23.408], [9.107, 3.53, 21.934], [1.556, 6.088, 19.218], [7.358, 0.866, 23.032], [3.856, 9.892, 21.646], [0.46, 9.742, 18.334], [8.867, 0.355, 12.907], [5.606, 8.78, 21.935], [3.844, 2.715, 19.146], [7.352, 2.119, 21.449], [5.66, 6.154, 19.593], [0.319, 7.746, 19.143], [9.108, 4.968, 23.46], [2.254, 8.64, 19.853], [7.358, 4.645, 21.644], [10.001, 7.803, 17.218], [1.034, 4.691, 15.899], [0.352, 6.134, 15.303], [3.374, 1.512, 14.881], [7.013, 0.084, 13.856], [2.337, 2.357, 13.678], [7.703, 2.484, 11.738], [2.517, 5.374, 16.047], [6.81, 2.41, 17.116], [6.836, 2.053, 14.18], [8.403, 0.954, 11.533], [3.722, 4.487, 16.711], [2.993, 1.132, 16.569], [3.044, 1.818, 12.106], [0.59, 9.298, 16.408], [1.941, 8.097, 16.252], [9.831, 3.382, 12.906], [2.159, 3.594, 19.879], [0.238, 2.348, 18.518], [6.723, 2.933, 12.908], [4.119, 7.769, 18.253]]}, "run_times": ["melt and quench of 2 cells with the learned potential PET-MAD, 64 runs (164 atoms): 2,217 to 6,527 s each on 4 vCPUs (AMD EPYC, Intel Xeon).", "r²SCAN relaxation, 128 runs (164 atoms): 104 to 839 s each on 16 vCPUs (AMD EPYC, Intel Xeon).", "HSE06 single point, 4 runs (164 atoms): 380 to 562 s each on 16 vCPUs (AMD EPYC)."]}